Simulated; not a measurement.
{"formula": "Ca2MnVO7", "space_group": "Cm", "property": "electronic permittivity and Born charges", "method": {"name": "HSE06 perturbation theory, with the ions held, on the structure from r²SCAN+U (U = 1.7 eV on Mn and 1 eV on V), in its magnetic order", "program": "dft", "known_error": "In our tests of HSE06 on 15 magnetic insulators, beside four in which it gave no value or didn't finish, the electronic permittivity was typically 6% from the measured one, and no crystal's mean error was much over 10%, except in two compounds of Eu, whose values were 20 and 51% too high."}, "notes": ["The indices and the reflectance, at normal incidence, hold well below the gap and above the vibrations, and the polarisability is by Clausius and Mossotti's relation. A single permittivity is a mean over directions, and the single index and the reflectance follow from the mean electronic permittivity. The principal indices are listed lowest first, and the birefringence is their spread.", "Tensors have x along a and y in the plane of a and b, and a Born tensor is that of the atom at its site's listed position, with a row for each direction of the field. An element's sites are numbered in the structure's order.", "The structure's stability wasn't tested in HSE06.", "The remaining notes are on the crystal's structure and ground state.", "In our tests on oxides, the gap in r²SCAN with a U missed measured ones by 0.5 eV on average, and was about as often too wide as too narrow.", "r²SCAN+U can choose the wrong magnetic order, or give one to a crystal that really has none."], "values": {"electronic_permittivity": 3.48, "refractive_index": 1.86, "principal_refractive_indices": [1.829, 1.854, 1.91], "birefringence": 0.081, "reflectance_below_the_gap": 0.091, "electronic_polarisability_Å3_per_formula_unit": 17.2, "electronic_permittivity_tensor": [[3.65, 0, 0.01], [0, 3.34, 0], [0.01, 0, 3.44]], "born_charges_e": [{"site": "Ca", "mean": 2.77, "tensor": [[2.58, 0, 0.16], [-0.1, 2.82, 0], [0.12, -0.09, 2.92]]}, {"site": "Mn", "mean": 3.96, "tensor": [[4.67, 0, -0.18], [0, 3.51, 0], [-0.07, 0, 3.7]]}, {"site": "V", "mean": 4.32, "tensor": [[5.19, 0, -0.27], [0, 3.84, 0], [-0.08, 0, 3.92]]}, {"site": "O1", "mean": -1.88, "tensor": [[-1.76, 0, -1.09], [0, -1.0, 0], [-0.9, 0, -2.88]]}, {"site": "O2", "mean": -2.35, "tensor": [[-5.44, 0, 1.26], [0, -0.66, 0], [1.13, 0, -0.94]]}, {"site": "O3", "mean": -2.0, "tensor": [[-2.04, 0, -1.43], [0, -1.08, 0], [-1.12, 0, -2.89]]}, {"site": "O4", "mean": -1.95, "tensor": [[-1.43, 0.44, 0.41], [0.22, -2.65, -1.31], [0.22, -1.38, -1.76]]}, {"site": "O5", "mean": -1.85, "tensor": [[-1.46, 0.23, 0.28], [0.08, -2.47, -1.18], [0.17, -1.22, -1.62]]}]}, "structure": {"cell": {"a": 7.17, "b": 9.272, "c": 4.909, "beta": 101.78}, "sites": [["Ca", "4b", 0, 0.1949, 0], ["Mn", "2a", 0.2696, 0, 0.5907], ["V", "2a", 0.7195, 0, 0.4127], ["O", "2a", 0.1206, 0, 0.2827], ["O", "2a", 0.4958, 0, 0.5069], ["O", "2a", 0.8861, 0, 0.712], ["O", "4b", 0.2386, 0.3502, 0.2216], ["O", "4b", 0.2611, 0.1503, 0.7746]], "relaxed_in": "r²SCAN+U (U = 1.7 eV on Mn and 1 eV on V)", "starting_structure": "a calculated one from the Open Quantum Materials Database"}, "ground_state": {"method": "r²SCAN+U", "program": "dft", "energy_above_hull_meV_per_atom": 98, "magnetic_order": "antiferromagnetic"}, "run_times": {"this_property": ["HSE06 single point (22 atoms, 18 k-points, spin-polarised): 4.6 min on 16 vCPUs (Intel Xeon).", "HSE06 DFPT permittivity and Born charges with their ground state (22 atoms, 18 k-points, further k-points of its own for the field's response, spin-polarised): 4.7 min on 32 vCPUs (Intel Xeon).", "Together these used 3.7 vCPU-hours."]}}